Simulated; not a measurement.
{"material": "amorphous Al₆₁Mg₁₇Ge₁₄Si₈ oxide", "nominal_atomic_percent": {"Al": 24.16, "Ge": 5.54, "Mg": 6.73, "O": 60.4, "Si": 3.17}, "how_its_cells_were_made": "The learned potential PET-MAD-S 1.6 cooled 6 melts of about 99 atoms (starting temperature 3000 to 3400 K) at 65 to 74 K/ps, with its pressure corrected to DFT's, to 45% of their starting temperature, and then to 300 K in a few ps. VASP, in r²SCAN+rVV10 without spin, then relaxed each glass's atoms and volume at 0 K. Springs kept the hot anions from pairing. So fast a quench leaves more disorder than a real glass has, and the composition may really crystallise or unmix.", "cell": "Number 4 of 6. One cell's values scatter about the glass's.", "atoms_in_the_cell": {"Al": 24, "Ge": 5, "Mg": 7, "O": 61, "Si": 4}, "structure": {"method": "A learned potential's quench, last relaxed in r²SCAN+rVV10 by our DFT code.", "cubic_cell_side_angstrom": 10.512, "positions_angstrom": {"Al": [[2.85, 7.23, 2.49], [10.28, 9.77, 0.18], [2.95, 1.55, 6.01], [6.22, 4.89, 5.6], [6.39, 8.01, 4.75], [0.56, 5.66, 5.21], [8.88, 1.98, 1.0], [5.54, 8.57, 1.36], [9.6, 1.41, 8.28], [7.28, 7.28, 7.67], [3.18, 9.73, 0.39], [1.94, 2.28, 9.82], [0.51, 0.27, 2.84], [8.17, 4.83, 8.11], [1.08, 3.64, 7.7], [6.82, 10.02, 7.24], [0.11, 2.55, 5.24], [5.9, 6.17, 2.66], [7.22, 2.18, 8.98], [9.77, 9.02, 7.81], [1.83, 8.02, 9.45], [3.19, 5.27, 9.29], [3.43, 4.72, 3.9], [10.41, 6.12, 8.96]], "Ge": [[3.06, 9.07, 5.08], [3.09, 5.94, 6.3], [4.48, 1.02, 8.79], [10.26, 6.8, 1.48], [2.89, 2.08, 2.15]], "Mg": [[7.64, 2.19, 6.18], [8.23, 8.48, 2.48], [0.53, 3.5, 2.61], [8.32, 4.99, 0.95], [8.23, 4.38, 3.52], [4.56, 8.14, 7.9], [5.69, 3.44, 0.82]], "O": [[1.43, 9.21, 0.26], [2.24, 5.81, 4.6], [2.48, 3.39, 3.31], [6.02, 8.02, 2.98], [2.26, 0.42, 2.3], [7.78, 0.86, 7.96], [2.31, 10.43, 5.81], [10.27, 4.22, 4.54], [4.9, 10.29, 0.91], [4.79, 9.49, 4.73], [10.22, 7.13, 5.11], [4.63, 5.11, 10.3], [7.36, 3.35, 7.73], [8.71, 6.51, 8.45], [4.35, 4.79, 5.46], [5.59, 2.13, 9.59], [6.15, 0.62, 3.23], [10.22, 9.36, 3.49], [4.1, 5.9, 2.76], [7.15, 3.59, 4.93], [8.88, 6.33, 2.49], [6.68, 4.66, 2.12], [7.11, 1.78, 1.14], [7.06, 5.68, 6.91], [9.99, 0.59, 1.32], [5.99, 7.17, 8.93], [3.28, 7.76, 6.27], [9.21, 3.44, 1.91], [10.05, 9.51, 6.18], [6.51, 0.57, 5.79], [6.38, 6.2, 4.43], [5.34, 10.11, 8.24], [8.08, 8.57, 4.52], [8.81, 2.26, 9.78], [6.15, 8.25, 6.51], [1.64, 2.7, 0.99], [9.99, 10.3, 9.03], [9.96, 5.71, 0.14], [2.43, 3.75, 8.95], [0.71, 2.07, 8.61], [6.17, 6.91, 0.9], [10.05, 4.5, 8.15], [3.36, 8.78, 9.28], [2.39, 8.41, 3.68], [7.15, 4.89, 9.87], [0.25, 1.74, 3.72], [3.82, 1.84, 7.46], [3.74, 8.21, 1.31], [1.8, 6.28, 9.65], [7.12, 9.64, 1.33], [0.38, 7.85, 8.46], [9.58, 2.02, 6.52], [8.05, 8.86, 7.83], [1.44, 5.33, 6.82], [1.32, 6.45, 2.08], [4.52, 2.28, 1.75], [9.57, 8.34, 0.93], [1.64, 2.76, 6.13], [3.91, 5.97, 7.85], [4.17, 1.59, 4.73], [3.09, 0.89, 9.93]], "Si": [[5.97, 6.02, 10.05], [9.69, 8.64, 4.88], [5.37, 0.54, 4.62], [6.23, 0.5, 1.62]]}}, "density": {"method": "The volume that VASP's r²SCAN+rVV10 gave after the learned potential's quench.", "known_error": "It was 4% from the measured density (root mean square) in 45 oxide glasses and dense films.", "g_per_cm3": 3.24}, "thermal_conductivity": {"method": "Calculated by the harmonic theory of Allen and Feldman, in r²SCAN+rVV10 without spin, by our plane-wave PAW DFT code. That relaxed the cell's atoms again at its volume, to 0.003 eV/Å, and found its force constants by perturbation theory, at 500 eV and Γ. They were interpolated to 4×4×4 wavevectors, with the long-ranged forces of the Born charges. A mode's diffusivity sums its couplings to the others by the heat flux, and we gave that sum's delta function a Gaussian's standard deviation of 1.4 meV, which is four spacings of the lower half of the modes. The modes have Bose–Einstein statistics, and the structure is frozen at every temperature. Anharmonicity, the long free paths of sound waves, any electrons' heat and a film's interfaces are left out.", "known_error": "It usually reads low, and it failed its check on films. For about 55 bulk oxide glasses at room temperature, it gave a median 0.8 of the measured value, and 0.65 to 1.1 for eight in ten. About a quarter of those were measured as diffusivities, which we multiplied by our own heat capacities. For 19 oxide and nitride films the median was 0.8 too, but that range was 0.5 to 1.6, and it predicted the changes between one laboratory's films no better than assuming none. In–Zn and In–Ga–Zn oxides read 0.45 to 0.75, and no oxide of Hf or Zr could be checked. Other temperatures are nearly unchecked, and the cold values can be much lower still, as Si₃N₄'s was at 100 K.", "at_300_k_w_per_m_k": 1.19, "along_x_y_and_z_at_300_k_w_per_m_k": [1.15, 1.23, 1.18], "by_temperature_w_per_m_k": {"100 K": 0.488, "150 K": 0.746, "200 K": 0.941, "250 K": 1.08, "300 K": 1.19, "400 K": 1.32, "500 K": 1.4, "600 K": 1.45}}, "dielectric_response": {"method": "Perturbation theory in r²SCAN+rVV10 by our DFT code, on a shifted 2×2×2 mesh, with the ions' part from the harmonic modes at Γ. One soft mode can dominate that part in a cell.", "known_error": "These weren't themselves checked against measurements. In 356 oxide cells both constants were a median 2% above those of a method in VASP, whose static constant erred by about 25% against measured oxides. That one was 1.6 to 1.8 times too high for five of nine films with much La or Zr, and only 0.4 to 0.6 of the four highest measured constants, those of Nb₂O₅, SrTa₂O₆, LaLuO₃ and a bismuth borate.", "electronic_dielectric_constant": 2.78, "static_dielectric_constant": 7.92, "mean_born_charges_e": {"Al": 2.74, "Ge": 3.18, "Mg": 2.05, "O": -1.79, "Si": 3.23}}, "run_times": ["r²SCAN+rVV10 relaxation, perturbation theory with a field and Allen–Feldman sums in our DFT code (101 atoms): 410 s on 16 vCPUs (AMD EPYC)."]}